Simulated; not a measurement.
{"formula": "RaCo2F6", "space_group": "P-31m", "property": "magnetic ordering temperature, exchange couplings and magnons", "method": {"name": "r²SCAN+U (U = 2.3 eV on Co) fit to collinear orders' energies, with a classical Monte Carlo", "program": "The DFT code and UppASD 6.0.2", "known_error": "On oxides and fluorides with a U it was mostly too low, and came within a quarter of the measured ordering temperature for 7 of 9 in our first test but only 1 of 11 in a second, where it gave 0.1 to 2 times the measured one, and it was far too high for a ferromagnetic iodide."}, "notes": ["These values belong to the calculated collinear order, which may well not be the real one, and another order would have others.", "The couplings are from the energies of collinear orders, with the relaxed crystal held. 12 runs were made, in cells of up to 18 atoms. The k-meshes have 36 to 81 points.", "The Curie–Weiss temperature is much rougher than an ordering temperature, and can have the wrong sign where couplings compete.", "A coupling's neighbours are the number of such pairs that an atom of its first site has, on average.", "With the same couplings, quantum spins S would have mean-field and Curie–Weiss temperatures (S + 1)/S times as large as these classical ones.", "With a U the couplings and magnons may still be too strong. Classical spins order too low, which can hide that in the temperature.", "The values leave out spin–orbit coupling.", "The remaining notes are on the crystal's structure and ground state.", "Nearly all the compounds of Ra from which the hull is built are copies of like elements' compounds, so a missing competing phase is likelier than usual.", "In our tests on five chlorides and bromides, the gap in r²SCAN with a U was up to 1.5 eV too narrow. We have tested no fluoride, whose gap may be several eV too narrow.", "r²SCAN+U can choose the wrong magnetic order, or give one to a crystal that really has none."], "caution": "Some of these results are doubtful; see the notes after them.", "structure": {"cell": {"a": 5.453, "c": 5.727}, "sites": [["Ra", "1a", 0, 0, 0], ["Co", "2d", "1/3", "2/3", 0.5], ["F", "6k", 0.3725, 0, 0.3053]], "relaxed_in": "r²SCAN+U (U = 2.3 eV on Co)", "starting_structure": "a guess, made by putting other elements into another crystal's structure, with its cell estimated from like compounds, by learned potentials and a fit to DFT's volumes"}, "values": {"curie_temperature_K": 2.6, "mean_field_temperature_K": 7.6, "curie_weiss_temperature_K": 7.6, "model_keeps_the_order": true, "magnon_bandwidth_meV": 2.7, "mean_spins_with_what_they_induce_μB": {"Co": 3.0}, "chief_couplings": [{"pair": "Co–Co", "distance_Å": 3.15, "neighbours": 3, "J_meV": 0.68}, {"pair": "Co–Co", "distance_Å": 5.45, "neighbours": 6, "J_meV": -0.01}]}, "ground_state": {"method": "r²SCAN+U", "program": "dft", "energy_above_hull_meV_per_atom": 37, "magnetic_order": "ferromagnetic", "kind_of_order_is_decided_in_this_method": false}, "notes_on_the_results": {"notes": ["They are fitted to E = −Σ J e·e over pairs of unit vectors, so a positive J favours parallel spins. There are 5 couplings, out to 6.5 Å, which take in those of longer bonds. Of the couplings, 3 are too small to tell from none, and taken as none. The fit misses the energies by 0.01 meV per spin, where those energies span 2.1 meV per spin.", "All of one atom's couplings add up to: Co +1.97 meV.", "In the model this order is stable against every small turn, so no spiral, canting or other order lies lower.", "In one direction its order has next to no stiffness, since its layers or chains are hardly coupled or since couplings cancel, and a lone layer or chain of such spins never quite orders. So the Monte Carlo's figure is only an estimate: the temperature at which the order spreads across the finite sample that was simulated, or across one of its layers. Whether and where the real crystal orders would depend on its anisotropy and on quantum fluctuations, which are left out.", "The magnons are from linear spin-wave theory without anisotropy, and some spins twist almost freely, at least in one direction, so no stiffness is given for the long waves.", "The remaining notes are on the crystal's structure and ground state.", "The magnetic order is undecided, since the lowest states are too close to rank with confidence.", "The gap depends on the order: in r²SCAN+U and on the same k-points, another state, with opposed spins and no net moment, has a gap that is 0.06 eV wider."]}, "run_times": {"this_property": ["r²SCAN+U single point, 12 runs (spin-polarised): from 27 s (9 atoms, 81 k-points) to 2.2 min (18 atoms, 36 k-points) on 4 vCPUs (Intel Xeon), summing to 14 min.", "UppASD, classical Heisenberg Monte Carlo temperature scan with the model's ground state and spin waves (2 spins and 9 couplings per cell, supercells of some thousands of spins): 25 s on 16 vCPUs (AMD EPYC).", "Together these used 62 vCPU-minutes."]}}